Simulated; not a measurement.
{"film": "amorphous In–Ga–Zn oxide (In:Ga:Zn = 3:2:1)", "defect": "one added H", "method": "Plane-wave PAW DFT in VASP 6.6.1, with the potentials In_d, Ga_d_GW, Zn, O and H, at 450 eV, in a periodic amorphous cell of about 72 metal atoms, made self-consistent at the one k-point (¼, ¼, ¼). Each run begins with a rough one in PBEsol, which in a charged cell gives a BRMIX warning, as it starts from neutral atoms. Every run is a single point at a structure that r²SCAN relaxed in our DFT code, in a cell that a learned potential had quenched. A defect's structure is a minimum from a search about one site. It needn't be the lowest there, nor its charge the stable one. The cell has one defect for about 100 O, and a uniform background cancels any charge. Its O are matched to the perfect film's by the least movement, which also names any vacant site, and a distance from the defect is from the nearest of that site and its H. r²SCAN and LAK are meta-GGAs, and HSE06 is a screened hybrid. A quadrupole coupling, as NMR sees it, is C_Q = eQV_zz/h, where V_zz is the largest principal value in size of the electric field gradient at the nucleus, with the atoms at rest and no spin. η is that tensor's asymmetry, from 0 to 1, and near 1 the sign of C_Q means little. Q is 2.85783 for ²H, −25.58 for ¹⁷O, 772 for ¹¹⁵In, 107 for ⁷¹Ga and 122 for ⁶⁷Zn, in mb (Pyykkö, Mol. Phys. 116, 1328, 2018), the last good to 8%. The cores are frozen, so their polarisation is left out. The atoms described are any H, any hydroxyl's O, the nearest metal to any H on metal and, where electrons are trapped, the nearby metal or pair of metals whose spheres gain most s electrons in r²SCAN. Beside an H, those must also match the metals that hold the electrons in our DFT code. If that leaves no O or no metal, the most changed one is added, which is that within 4 Å whose 1s level the defect moves most, up or down. In, Ga and Zn count as bonded to O within 2.65, 2.35 and 2.5 Å, and to H within 2.45, 2.2 and 2.25, and H to O within 1.3.", "film's_making": "The film is modelled by 8 cubic, periodic and stoichiometric cells of 174 atoms, with no surface and no hydrogen of their own. A learned potential cooled each from a melt, at 10 K/ps from 1,900 to 700 K, at no pressure. r²SCAN relaxed the cells to zero pressure, though a cube keeps a shear stress of about 1 GPa, and aged them: it put a vacancy (neutral, and +2) or a proton at each O, or a hydride beside each metal atom, relaxed, undid that and relaxed again, and kept any form that was over 0.04 eV lower with no O–O or metal–metal bond. A wider search can still find lower ones. A sputtered or ALD film isn't made so, and its structure may differ.", "known_errors": "Against PySCF's r²SCAN with all electrons in 11 small molecules, the gradients at In, Ga and Zn were on average 10 to 12% too small with the usual potentials, and 2 to 4% with semicore ones, which free the next s and p shells. With either they were about 4% too small at O, and 3% too large at H. In four cells of amorphous InGaZnO₄, semicore potentials raised In's by 10%, Ga's by 9% and Zn's by 4%. No value here is corrected for that. In five defects' cells with the usual potentials, a cutoff of 600 eV or four k-points moved an element's in r²SCAN by under 1% on average. No larger cell was tried, and no second code has repeated a film.", "lab_check": "Against seven measured couplings of Zn, Ga and O in crystalline oxides and hydroxides, r²SCAN's median miss was 20%, which misses our bar of 15%, LAK's 20% and HSE06's 18%. r²SCAN's were 20 to 26% too small at three Ga, 43% at the one Zn, and up to 17% too large at three O. With semicore potentials, which we tried afterwards, its median miss was 18%. We found none at In or H, or in a film.", "series": "Quadrupole couplings: added H atoms in amorphous In–Ga–Zn oxide (In:Ga:Zn = 3:2:1)", "cell": {"name": "cell 1, site 154", "atoms_with_no_defect": "In36 Ga24 Zn12 O102", "side_Å": 13.07, "film's_density_g/cm³": 6.15}, "charge": "+1", "hydrogen_is": "a hydroxyl", "atoms_within_4_Å_of_the_defect_or_described_below,_by_their_numbers_in_this_cell,_xyz_in_Å": "H 174: 0.00 0.00 0.00; O 120: -0.13 0.95 0.16; O 140: 0.57 -1.75 0.20; Zn 61: 1.82 1.47 0.57; Ga 44: 0.84 -1.29 2.01; In 2: -1.98 1.50 -0.80; O 83: -1.81 -0.24 -2.00; In 30: -0.12 -1.40 -2.48; O 144: 1.94 0.17 2.12; Ga 59: -0.97 -2.79 0.24; O 101: 2.90 0.62 -0.74; Ga 56: -2.36 -0.68 2.14; O 84: -0.78 -1.57 2.78; O 100: -3.20 0.35 0.77; In 6: -0.45 2.43 2.32; O 154: 0.72 0.43 -3.33; O 146: -1.63 0.89 2.96; O 76: 1.97 -1.87 -2.35; O 136: -2.61 -2.30 0.94; O 111: -0.91 -3.13 -1.56; O 158: 1.22 3.09 1.42; O 102: -1.92 3.02 0.86; In 8: 2.70 0.21 -2.68; In 22: 2.35 -3.09 -0.68; O 164: -1.38 2.82 -2.43", "nuclei": [{"nucleus": "²H of atom 174", "is": "a hydroxyl's H", "neighbours_(and_how_many_O_each_metal_has)": "nearest O at 0.975 and 1.86 Å; its O has Zn at 2.05 Å (5 O), In at 2.16 Å (6 O), In at 2.63 Å (6 O)", "C_Q_MHz": {"r²SCAN": 0.261, "LAK": 0.26, "HSE06": 0.262}, "η": {"r²SCAN": 0.05, "LAK": 0.05, "HSE06": 0.05}}, {"nucleus": "¹⁷O of atom 120", "is": "a hydroxyl's O", "neighbours_(and_how_many_O_each_metal_has)": "Zn at 2.05 Å (5 O), In at 2.16 Å (6 O), In at 2.63 Å (6 O); H at 0.975 Å", "from_the_defect_Å": 0.97, "in_the_perfect_film": "Zn at 2.05 Å (5 O), Ga at 2.09 Å (5 O), In at 2.23 Å (6 O), In at 2.26 Å (6 O)", "moved_from_there_Å": 0.56, "in_the_perfect_film_in_r²SCAN": {"C_Q_MHz": -2.63, "η": 0.52}, "C_Q_MHz": {"r²SCAN": -5.68, "LAK": -5.96, "HSE06": -5.74}, "η": {"r²SCAN": 0.81, "LAK": 0.67, "HSE06": 0.86}}, {"nucleus": "¹¹⁵In of atom 6", "is": "the most changed metal within 4 Å", "neighbours": "O at 2.01, 2.05, 2.10, 2.15, 2.40 and 2.63 Å; nearest metal Ga at 2.94 Å", "from_the_defect_Å": 3.39, "in_the_perfect_film": "O at 2.05, 2.09, 2.15, 2.15, 2.26 and 2.39 Å; nearest metal Zn at 2.93 Å", "moved_from_there_Å": 0.11, "in_the_perfect_film_in_r²SCAN": {"C_Q_MHz": -220, "η": 0.39}, "C_Q_MHz": {"r²SCAN": -295, "LAK": -294, "HSE06": -311}, "η": {"r²SCAN": 0.34, "LAK": 0.34, "HSE06": 0.34}}], "other_atoms_within_4_Å": {"columns": "the atom (and its neighbours), its distance from the defect in Å, C_Q in MHz in the perfect film in r²SCAN, the same here in r²SCAN, LAK and HSE06, and η here in r²SCAN", "rows": ["O 140 (InGa2, was In2Ga2) 1.86 2.48 2.31 2.18 2.40 0.18", "Zn 61 (5 O) 2.40 -24.6 -24.7 -25.0 -25.6 0.38", "Ga 44 (4 O, was 5 O) 2.53 -11.6 -14.2 -14.4 -15.0 0.69", "In 2 (6 O) 2.61 141 -144 -142 -152 0.76", "O 83 (In3) 2.71 5.33 5.35 4.97 5.63 0.32", "In 30 (5 O, was 6 O) 2.85 166 190 189 200 0.36", "O 144 (InGaZn2) 2.88 -2.20 -2.67 -2.62 -2.71 0.25", "Ga 59 (4 O) 2.96 -14.9 -12.1 -12.1 -12.6 0.90", "O 101 (InGaZn) 3.06 5.44 5.24 4.85 5.46 0.43", "Ga 56 (5 O) 3.26 -14.6 -8.5 -8.6 -8.8 0.72", "O 84 (InGa2) 3.28 5.15 5.39 5.12 5.54 0.40", "O 100 (In3Ga) 3.31 1.78 -1.92 -1.82 -2.05 0.87", "O 154 (In3Ga) 3.43 -2.51 -2.52 -2.32 -2.65 0.51", "O 146 (InGa2) 3.49 4.04 4.56 4.24 4.75 0.15", "O 76 (In3Zn) 3.59 3.04 3.39 3.10 3.59 0.26", "O 136 (In2Ga2) 3.61 -2.79 -2.68 -2.53 -2.80 0.75", "O 111 (InGa2) 3.61 3.39 3.64 3.36 3.83 0.30", "O 158 (InGaZn) 3.61 3.60 4.44 4.09 4.68 0.67", "O 102 (In3Zn) 3.68 3.19 2.58 2.52 2.60 0.41", "In 8 (5 O) 3.81 -150 -177 -174 -188 0.63", "In 22 (5 O) 3.94 202 265 264 278 0.53", "O 164 (In3Ga) 3.97 1.68 -1.68 -1.63 -1.68 0.79"]}, "run_times": ["r²SCAN ground state, with core levels and field gradients, in VASP, 2 runs (174 to 175 atoms): 689 to 734 s each on 16 vCPUs (AMD EPYC).", "LAK ground state, with core levels and field gradients, in VASP (175 atoms): 748 s on 16 vCPUs (AMD EPYC).", "HSE06 ground state, with core levels and field gradients, in VASP (175 atoms): 3,473 s on 16 vCPUs (Intel Xeon)."]}